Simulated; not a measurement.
{"formula": "BiCuSnSe3", "space_group": "P2_1/m", "property": "band gap", "method": {"name": "HSE06, without phonons or spin–orbit coupling, but for the values that name the coupling", "program": "dft", "known_error": "In our tests on 56 compounds of Tl, Pb or Bi, HSE06 without spin–orbit coupling missed the measured gap by 0.5 eV on average, and was usually too wide."}, "notes": ["HSE06's band edges were sought on its k-mesh, at points where the ground state's bands lie at or near their edges, and where its own levels pointed to a narrower gap. So a place that symmetry doesn't fix is usually taken from those bands, and is only rough.", "The change that spin–orbit coupling makes to the gap is from HSE06 made self-consistent with it.", "The gap with the coupling is the one to compare with measurement.", "In our tests on 16 gaps under 4 eV, HSE06 with the coupling was 0.2 eV narrower than measured on average, and it can be 1 eV narrower in an ionic crystal.", "Coordinates of k are in the reciprocal axes of the conventional cell.", "The remaining notes are on the crystal's structure and ground state.", "The ground state's two gaps alone don't show whether spin–orbit coupling has inverted the bands."], "structure": {"cell": {"a": 8.346, "b": 4.06, "c": 9.086, "beta": 100.94}, "sites": [["Bi", "2e", 0.1676, 0.25, 0.1506], ["Cu", "2e", 0.57, 0.25, 0.5718], ["Sn", "2e", 0.6737, 0.25, 0.2706], ["Se", "2e", 0.0812, 0.25, 0.8291], ["Se", "2e", 0.2675, 0.25, 0.4839], ["Se", "2e", 0.5828, 0.25, 0.851]], "relaxed_in": "r²SCAN+rVV10", "starting_structure": "a calculated one from the Alexandria database"}, "values": {"band_gap_eV": 1.07, "gap_type": "indirect", "valence_top_at": "near k = (0.08, 0.06, −0.17)", "conduction_bottom_at": "near k = (0.14, 0.44, −0.52)", "least_direct_gap_eV": 1.19, "least_direct_gap_at": "near k = (0.01, 0.07, −0.02)", "band_gap_with_spin_orbit_eV": 0.64, "least_direct_gap_with_spin_orbit_eV": 0.81}, "ground_state": {"method": "r²SCAN+rVV10", "program": "dft", "energy_above_hull_meV_per_atom": 68, "band_gap_eV": 0.74, "band_gap_with_spin_orbit_eV": 0.37, "magnetic_order": "none"}, "run_times": {"this_property": ["HSE06 single point with band energies, 3 runs (12 atoms): from 26 s (18 k-points, bands at 16 k-points) to 46 s (48 k-points, bands at 15 k-points) on 16 vCPUs (AMD EPYC), summing to 1.7 min.", "HSE06 single point, 3 runs (12 atoms): from 17 s (18 k-points) to 32 s (30 k-points) on 16 vCPUs, summing to 77 s.", "HSE06+SOC single point with band energies (12 atoms, 30 k-points, bands at 5 k-points): 2.1 min on 32 vCPUs (AMD EPYC).", "Together these used 1.9 vCPU-hours."]}}